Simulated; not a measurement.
{"step": "Al(Me-amd)(CH3)* → Al(Me-amd)* + CH3*", "abbreviations": {"Me-amd": "N,N'-dimethylacetamidinate, C4H9N2"}, "face": "RuAl(100)", "about": "Part of a network of reactions for the thermal atomic layer deposition of RuAl on itself. The slab was cut from the crystal at rev-vdW-DF2's lattice (a = 2.993 Å), and is 8.8 Å thick, with its lowest 57% of atoms held and Al outermost. In rev-vdW-DF2 it had the lowest surface energy of 8 endings of 5 low-index faces that aren't polar, each in its smallest cell, at chemical potentials midway between those of the film's equilibria with its two neighbouring solids. In rev-vdW-DF2's tests of this slab with Cl, CO and an adatom, a finer k-mesh than the energies' moved an energy of adsorption by up to 0.02 eV (0.9%), a wider cell (where the site was the same) by 0.02 eV (0.9%), and more held layers by 0.02 eV (1.2%), where the percentages are of those energies' mean size.", "method": "Plane-wave PAW DFT in our DFT code. rev-vdW-DF2 made the structures and vibrations, from starts that learned potentials proposed, and r²SCAN+rVV10, optB88-vdW and RPBE are single points on those structures. optB88-vdW is close kin to rev-vdW-DF2, so their agreement shows little, and RPBE has no dispersion, so it binds large fragments too weakly. A star marks what is adsorbed. Each fragment is alone in its cell on a clean face, where a film that grows is crowded and rough. Energies are electronic, with no zero-point energy unless they say so. The slab is Al48Ru36, with its lowest 48 atoms held, in a cell of 1.07 nm² by 27.5 Å, with a dipole correction. Its k-mesh is 2×2 shifted for structures and 3×3 for energies, which are extrapolated from a Gaussian smearing of 0.2 eV. Each energy had a search for lower electronic states. rev-vdW-DF2's also tested for a magnet, and the other methods have spin only where it found one. Wavenumbers are with the slab held still, so by the reduced mass the stretch of a bond to one of its atoms is too low, by up to about half where that atom is much the lighter. Reactants and products are each at their lowest found, and apart, from runs that aren't among those timed here. Atoms count as bonded within 1.22 times the sum of their covalent radii plus 0.1 Å, and hollows of different stacking aren't told apart.", "search": "The learned potential PET-MAD began 18 scans and 40 guesses with the bonds half made, and refined the lowest, which it also tried at 24 other places. Another learned potential climbed from 32 copies of the lowest tops. DFT tried 2 of the lowest paths, and a lower one may exist. Moves between sites and conformers are taken to be faster than the step. One calculator jumped between all these structures, which is the likely cause of any warning on its trajectory's energy.", "known_errors": ["Against 15 barriers of small molecules on Ru, Rh, Ir and NiAl, derived from measurements (three are those of functionals that match molecular beams, one of them RPBE), the mean absolute error was 0.41 eV (46% of the mean size) in rev-vdW-DF2, 0.50 (55%) in r²SCAN+rVV10, 0.35 (39%) in optB88-vdW and 0.16 (18%) in RPBE. On average rev-vdW-DF2 put the 7 from the gas 0.56 eV (77%) too low, the 5 splittings on the surface 0.29 eV (31%) too low and the 3 recombinations 0.28 eV (22%) too high. In rev-vdW-DF2, 29 differences between them of over 0.2 eV (0.87 on average) were 58% off, and 86% had the right sign. So rev-vdW-DF2 missed our pass mark (0.2 eV and 25%, with differences under 50% off and 85% right in sign). RPBE met it. Trends between faces are barely tested. No measured case had a halogen, a precursor or a large ligand, or was on Mo or a silicide.", "In all 26 whole reactions that were checked against tabulated enthalpies (of metal halides, carbonyls and RuO₄), all four methods put the way from the gaseous precursor to the film too far uphill, by a mean 1.6 to 1.9 eV a molecule (47% to 57% of the mean size). Their spread doesn't show this error, and how it's shared among the steps is unknown.", "A random 162 steps were searched again on PET-MAD alone, about three times as hard and from another seed. In rev-vdW-DF2 its top was over 0.1 eV lower (about 14% of a typical barrier) in 24, and that much higher in 11. Only 10 of the lower ones were converged saddles that lead to the products, and those were at most 0.5 eV lower.", "As a test of the program alone, VASP made r²SCAN+rVV10 single points on the same structures for 1099 steps of smaller fragments without spin. Its barriers differed from our DFT code's by a mean 0.004 eV (0.6% of their mean size), and by at most 0.03."], "outcome": "The top is a saddle that was converged on DFT's forces, with a negative curvature along its mode. DFT relaxations from its two sides gave the structures before and after it. Those could stop at 0.05 eV/Å, so either may be a shelf and no true minimum.", "top_above_the_reactants_eV": {"rev-vdW-DF2": 1.12, "r²SCAN+rVV10": 1.07, "optB88-vdW": 1.29, "RPBE": 1.14, "range": "0.22 eV, 19% of their mean size (0.22 eV without RPBE)"}, "reaction_energy_eV": {"rev-vdW-DF2": 0.36, "r²SCAN+rVV10": 0.57, "optB88-vdW": 0.35, "RPBE": 0.4, "range": "0.22 eV, 52% of their mean size (0.22 eV without RPBE)", "signs": "agree"}, "rates": {"about": "By transition-state theory, at kT/h over the highest in free energy of the top and the two sides, with no tunnelling, diffusion or count of equivalent paths. Where two fragments meet, a constant is per site, and is to be multiplied by both coverages. The adsorbate's atoms vibrate harmonically on a rigid slab, with imaginary modes and those under 50 cm⁻¹ raised to that, which understates the entropy of what is loosely bound.", "°C": [200, 300, 400], "forward": {"rev-vdW-DF2_zero_point_change_to_the_top_eV": -0.03, "rev-vdW-DF2_prefactor_over_the_top_at_300_°C_per_s": "1.9e+13", "log10_rate_constant_per_s": {"rev-vdW-DF2": [1.6, 3.7, 5.2], "r²SCAN+rVV10": [2.1, 4.1, 5.6], "optB88-vdW": [-0.2, 2.3, 3.9], "RPBE": [1.4, 3.5, 5.0], "range": [2.3, 1.8, 1.7], "range_without_RPBE": [2.3, 1.8, 1.7]}}, "backward": {"rev-vdW-DF2_zero_point_change_to_the_top_eV": -0.01, "rev-vdW-DF2_prefactor_over_the_top_at_300_°C_per_s": "8.9e+12", "log10_rate_constant_per_s": {"rev-vdW-DF2": [4.8, 6.3, 7.3], "r²SCAN+rVV10": [7.6, 8.6, 9.3], "optB88-vdW": [3.0, 4.8, 6.0], "RPBE": [5.1, 6.5, 7.5], "range": [4.6, 3.8, 3.3], "range_without_RPBE": [4.6, 3.8, 3.3]}}}, "in_rev-vdW-DF2": {"apart": {"Al(Me-amd)(CH3)*": "Al to 1 Al; N to 1 Al (×2); C to 1 Al", "Al(Me-amd)*": "Al to 3 Al; N to 1 Al (×2); C to 1 Al", "CH3*": "C to 1 Al"}, "along_the_path": {"before": {"eV_against_the_top_on_the_structures_mesh": -0.66, "parting_Al1–C2_Å": 2.14, "bonded": "Al to 4 Al and 1 Ru; C to 1 Al; N to 1 Al (×2)"}, "top": {"eV_against_the_top_on_the_structures_mesh": 0.0, "parting_Al1–C2_Å": 3.54, "bonded": "Al to 4 Al and 1 Ru; C to 2 Al; N to 1 Al (×2)"}, "after": {"eV_against_the_top_on_the_structures_mesh": -0.75, "parting_Al1–C2_Å": 4.65, "bonded": "Al to 4 Al and 1 Ru; C to 1 Al; N to 1 Al (×2)"}}, "at_the_top": {"bonds_to_the_slab_Å": {"Al1–Al(s)": [2.66, 2.77, 2.77, 2.83], "Al1–Ru(s)": [2.71], "C2–Al(s)": [2.23, 2.36], "N10–Al(s)": [2.15], "N16–Al(s)": [2.15]}, "own_bonds_Å": {"Al1–N10": 2.07, "C6–N10": 1.47, "Al1–C11": 2.5, "N10–C11": 1.37, "C11–C12": 1.49, "Al1–N16": 2.09, "C11–N16": 1.37, "N16–C17": 1.47}, "bader_charge_e": -1.2, "bader_charges_e": {"Al1": 0.95, "C2": -0.78, "C6": 0.31, "N10": -1.46, "C11": 0.83, "C12": 0.02, "N16": -1.45, "C17": 0.31}, "work_function_eV": {"clean": 3.36, "with_it": 2.82}, "d_band_centre_of_the_bonded_atoms_when_clean_eV": -1.24, "largest_move_of_a_slab_atom_Å": 0.32, "wavenumbers_cm-1": "183i 67 71 99 121 135 168 172 185 196 204 221 237 241 244 277 322 325 343 349 408 514 536 554 598 762 918 978 1019 1089 1097 1113 1132 1146 1149 1324 1337 1345 1349 1386 1398 1403 1423 1426 1435 1437 1445 1445 2781 2860 2900 2907 2931 2971 2971 2999 3002 3002 3004 3044", "structure_Å": "Al1 0.00 0.00 1.72; C2 -3.12 -1.65 2.01; H3 -3.44 -0.70 2.47; H4 -2.26 -2.06 2.57; H5 -3.99 -2.32 2.23; C6 3.01 0.31 2.94; H7 3.22 -0.71 2.58; H8 3.91 0.93 2.75; H9 2.82 0.26 4.02; N10 1.84 0.81 2.21; C11 1.24 1.95 2.67; C12 1.79 2.77 3.78; H13 1.39 3.80 3.75; H14 2.88 2.82 3.74; H15 1.51 2.34 4.77; N16 -0.06 2.02 2.24; C17 -0.98 2.86 3.01; H18 -0.79 3.94 2.85; H19 -0.93 2.64 4.09; H20 -2.00 2.64 2.67; Ru(s) -0.04 0.14 -0.98; Al(s) 0.40 -2.06 0.08; Al(s) -0.36 2.32 0.14; Al(s) 2.14 0.66 0.09; Al(s) -2.26 -0.43 0.17; Al(s) -3.66 -2.63 0.08"}}, "run_times": ["a search for a fragment's poses with the learned potential PET-MAD (104 atoms): 969 s on 16 vCPUs (AMD EPYC).", "a search for a step's saddles with the learned potential PET-MAD (104 atoms): 1,983 s on 16 vCPUs (AMD EPYC).", "rev-vdW-DF2 search for a saddle and its ends in our DFT code, with the learned potential PET-MAD choosing the steps (104 atoms): 986 s on 16 vCPUs (Intel Xeon).", "rev-vdW-DF2 relaxation of a slab in our DFT code (84 atoms): 28 s on 16 vCPUs (AMD EPYC).", "rev-vdW-DF2 single point on a slab in our DFT code, with a search for lower electronic states, 3 runs (84 to 104 atoms): 16 to 390 s each on 16 vCPUs (AMD EPYC, Intel Xeon).", "r²SCAN+rVV10 single point on a slab in our DFT code, with a search for lower electronic states, 2 runs (84 to 104 atoms): 105 to 137 s each on 16 vCPUs (AMD EPYC).", "optB88-vdW single point on a slab in our DFT code, with a search for lower electronic states, 2 runs (84 to 104 atoms): 30 to 47 s each on 16 vCPUs (AMD EPYC).", "RPBE single point on a slab in our DFT code, with a search for lower electronic states, 2 runs (84 to 104 atoms): 25 to 38 s each on 16 vCPUs (AMD EPYC).", "searches for saddles and their ends with a learned potential, and not DFT (104 atoms): 11 s on one shared H100.", "rev-vdW-DF2 force constants of an adsorbate by finite differences in our DFT code, 4 runs (104 atoms): 406 to 667 s each on 16 vCPUs (AMD EPYC)."]}